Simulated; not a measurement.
{"formula": "Li2Mg(SeO3)2", "space_group": "P-3", "property": "spin–orbit splittings at the band edges", "method": {"name": "r²SCAN with spin–orbit coupling", "program": "dft", "known_error": "In our tests on 11 semiconductors with no atom heavier than tellurium, r²SCAN's split-off energies were typically 5% under the measured ones (in Carrier and Wei, arXiv:cond-mat/0403409), while its gaps are usually too narrow, and its spin splittings have had only one test against measurement (Sakano et al., arXiv:1205.3005)."}, "notes": ["The bands, and so the gap, were made self-consistent with spin–orbit coupling, with no atom moved.", "The crystal has an inversion, which with time reversal keeps every level twofold, so no band's spins are split.", "Coordinates of k are in the reciprocal axes of the conventional cell.", "The remaining notes are on the crystal's structure and ground state.", "The gap in r²SCAN+rVV10 is typically 20 to 30% too narrow, by our tests."], "values": {"r²SCAN_gap_without_the_coupling_eV": 4.37, "r²SCAN_gap_with_the_coupling_eV": 4.37, "valence_top_at": "A", "conduction_bottom_at": "near k = (0.33, 0.33, 0.23)", "valence_spin_splitting_meV": 0, "valence_spin_splitting_coefficient_α_eV_Å": 0, "conduction_spin_splitting_meV": 0, "conduction_spin_splitting_coefficient_α_eV_Å": 0}, "structure": {"cell": {"a": 5.081, "c": 6.224}, "sites": [["Li", "2d", "1/3", "2/3", 0.1297], ["Mg", "1a", 0, 0, 0], ["Se", "2d", "1/3", "2/3", 0.6847], ["O", "6g", 0.047, 0.3589, 0.8089]], "relaxed_in": "r²SCAN+rVV10", "starting_structure": "a calculated one from the Alexandria database"}, "ground_state": {"method": "r²SCAN+rVV10", "program": "dft", "energy_above_hull_meV_per_atom": 30, "magnetic_order": "none"}, "notes_on_the_results": {"notes": ["Without the coupling, neither edge is a threefold level that lies clear of the other bands, so no split-off energy is given."]}, "run_times": {"this_property": ["r²SCAN single point, 2 runs (11 atoms): 5 s (81 k-points) and 7 s (288 k-points) on 4 vCPUs (Intel Xeon).", "r²SCAN single point with band energies, 3 runs (11 atoms, 81 k-points): from 5 s (bands at 14 k-points) to 8 s (bands at 33 k-points) on 4 vCPUs (Intel Xeon), summing to 21 s.", "r²SCAN+SOC single point with band energies (11 atoms, 81 k-points, with a search for the band edges over many further k-points): 6 s on 16 vCPUs (Intel Xeon).", "Together these used 3.8 vCPU-minutes."]}}